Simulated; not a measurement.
{"formula": "Na4MnSbO6", "space_group": "P1", "property": "electric field gradients and quadrupole couplings", "method": {"name": "r²SCAN+U (U = 1.7 eV on Mn)", "program": "dft", "known_error": "In our tests on 74 crystals, none a known magnet or with a U, 83 quadrupole couplings lay typically 10% from the measured ones, but small ones can be far off, and in four salts with nearly degenerate d orbitals Fe's Mössbauer splittings were mostly 1.6 to 3 times too large."}, "notes": ["The gradients are for atoms at rest. Vzz is the tensor's principal value of largest size. A coupling is the size of eQVzz/h, for the isotope's tabulated quadrupole moment Q (Stone, IAEA, INDC(NDS)-0833, 2021). A site's number counts its element's sites in the structure's order.", "Spin–orbit coupling is left out, which can move the gradients at and beside Sb. In our tests it moved some heavy elements' by next to nothing, and Bi's in Bi₂Se₃ by over half.", "The gradients are those of the magnetic state, whose order, uneven filling of the orbitals or slight distortion can give a site a gradient or an asymmetry that the structure's symmetry forbids. Where it makes a site's atoms differ, the largest is given. An NQR line leaves out the hyperfine field of that order, which would split it.", "The remaining notes are on the crystal's structure and ground state.", "In our tests on oxides, the gap in r²SCAN with a U missed measured ones by 0.5 eV on average, and was about as often too wide as too narrow.", "r²SCAN+U can choose the wrong magnetic order, or give one to a crystal that really has none."], "caution": "Some of these results are doubtful; see the notes after them.", "structure": {"cell": {"a": 5.379, "b": 5.383, "c": 5.673, "alpha": 71.73, "beta": 80.33, "gamma": 61.81}, "sites": [["Na", "1a", 0, 0, 0], ["Na", "1a", 0.0079, 0.4928, 0.4991], ["Na", "1a", 0.3116, 0.8399, 0.5039], ["Na", "1a", 0.6786, 0.1569, 0.4914], ["Mn", "1a", 0.3388, 0.3355, 0.9994], ["Sb", "1a", 0.6709, 0.6727, 0.9985], ["O", "1a", -0.0001, 0.3085, 0.1943], ["O", "1a", 0.3745, 0.5546, 0.2025], ["O", "1a", 0.3755, 0.0673, 0.8034], ["O", "1a", 0.6253, 0.444, 0.7968], ["O", "1a", 0.649, 0.8948, 0.2243], ["O", "1a", 0.9732, 0.729, 0.7734]], "relaxed_in": "r²SCAN+U (U = 1.7 eV on Mn)", "starting_structure": "a guess, made by putting other elements into another crystal's structure, and relaxing or resizing it with learned potentials"}, "values": {"sites": {"Na1": {"Vzz_1e21_V_per_m2": 1.17, "asymmetry": 0.68, "isotope": "23Na", "quadrupole_coupling_size_MHz": 2.94, "highest_NQR_line_MHz": 1.58}, "Na2": {"Vzz_1e21_V_per_m2": -2.22, "asymmetry": 0.3, "isotope": "23Na", "quadrupole_coupling_size_MHz": 5.57, "highest_NQR_line_MHz": 2.83}, "Na3": {"Vzz_1e21_V_per_m2": -1.52, "asymmetry": 0.68, "isotope": "23Na", "quadrupole_coupling_size_MHz": 3.82, "highest_NQR_line_MHz": 2.05}, "Na4": {"Vzz_1e21_V_per_m2": -1.52, "asymmetry": 0.62, "isotope": "23Na", "quadrupole_coupling_size_MHz": 3.82, "highest_NQR_line_MHz": 2.03}, "Mn": {"Vzz_1e21_V_per_m2": -4.03, "asymmetry": 0.59, "isotope": "55Mn", "quadrupole_coupling_size_MHz": 32.2, "highest_NQR_line_MHz": 9.11}, "Sb": {"Vzz_1e21_V_per_m2": 6.81, "asymmetry": 0.3, "Vzz_axis": "towards a neighbouring O", "isotope": "121Sb", "quadrupole_coupling_size_MHz": 89.4, "highest_NQR_line_MHz": 26.4}, "O1": {"Vzz_1e21_V_per_m2": -7.84, "asymmetry": 0.89, "isotope": "17O", "quadrupole_coupling_size_MHz": 4.85, "highest_NQR_line_MHz": 1.31}, "O2": {"Vzz_1e21_V_per_m2": -6.8, "asymmetry": 0.95, "isotope": "17O", "quadrupole_coupling_size_MHz": 4.21, "highest_NQR_line_MHz": 1.12}, "O3": {"Vzz_1e21_V_per_m2": -7.85, "asymmetry": 0.9, "isotope": "17O", "quadrupole_coupling_size_MHz": 4.86, "highest_NQR_line_MHz": 1.31}, "O4": {"Vzz_1e21_V_per_m2": 6.93, "asymmetry": 0.99, "isotope": "17O", "quadrupole_coupling_size_MHz": 4.29, "highest_NQR_line_MHz": 1.14}, "O5": {"Vzz_1e21_V_per_m2": 8.83, "asymmetry": 0.28, "isotope": "17O", "quadrupole_coupling_size_MHz": 5.47, "highest_NQR_line_MHz": 1.62}, "O6": {"Vzz_1e21_V_per_m2": 8.75, "asymmetry": 0.3, "isotope": "17O", "quadrupole_coupling_size_MHz": 5.42, "highest_NQR_line_MHz": 1.6}}}, "ground_state": {"method": "r²SCAN+U", "program": "dft", "energy_above_hull_meV_per_atom": 6, "magnetic_order": "ferromagnetic", "kind_of_order_is_decided_in_this_method": false}, "notes_on_the_results": {"notes": ["By Löwdin's projections, Sb's p orbital along the axis of Vzz holds 0.62 electrons, and the two across it 0.62 each on average. These counts move charge from anions to cations, so they compare only between sites with like neighbours, and to about 0.03 electron. In our tests an imbalance of under 0.2 electron followed the gradient poorly.", "Where the asymmetry is near 1, Vzz's sign and axis say little.", "The remaining notes are on the crystal's structure and ground state.", "The magnetic order is undecided, since the lowest states are too close to rank with confidence.", "The gap depends on the order: in r²SCAN+U and on the same k-points, another state, with opposed spins and no net moment, has a gap that is 0.18 eV wider.", "The electrons with a U may settle in several states, and this is the lowest that a search found in this cell."]}, "run_times": {"this_property": ["r²SCAN+U single point with electric field gradients (12 atoms, 336 k-points, spin-polarised): 65 s on 16 vCPUs (Intel Xeon).", "r²SCAN+U single point (12 atoms, 336 k-points, spin-polarised): 83 s on 16 vCPUs (Intel Xeon).", "Together these used 39 vCPU-minutes."]}}